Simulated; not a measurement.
{"formula": "NaTl2AgF6", "space_group": "R3", "property": "orbital make-up of the electronic states", "method": {"name": "r²SCAN, with Löwdin's projections of the states", "program": "our DFT code", "known_error": "In our tests on 61 crystals, our DFT code and VASP agreed within 0.05 eV on a centre and 1 point on a share nine times in ten, but another choice of orbitals often changes a share by 10 to 60% of itself, and typically moves a centre by 0.1 eV, or by 0.3 for an early metal's d and 0.7 for a metal's p."}, "notes": ["Our DFT code projects the states on free atoms' orbitals, made orthogonal by Löwdin's method, and our own script averages over energy, so counts and shares are approximate.", "A shell's centre is the mean energy of the middle 80% of its filled states, over all its element's atoms, and its marks are the means around their 10% and 90% points. Its count includes its share of the bonds, so a formally empty shell has one too.", "What a shell has below the lowest energy that is counted, as in the 2s bands of N, O and F, is left out, so its count can be short.", "Energies are from the valence-band top, and states are counted down to −12 eV, or −17 for Tl 6s. A shell may have gaps between its marks, so its centre is a mean and needn't be a level. Weight in a distant band can pull a mark far out, and the centre too.", "The shares of the highest filled and the lowest empty state are means over any states that are degenerate with them. Those within 0.3 eV can differ, since a flatter band nearby can outweigh that state.", "The rest of the states lies in shells that aren't named, such as most elements' outer s, or in no orbital, as between the atoms. Most metals' empty p shells aren't projected on, so their neighbours' counts and shares take in part of that weight.", "These states are calculated without spin–orbit coupling, which would split Tl 6p.", "The remaining notes are on the crystal's structure and ground state.", "r²SCAN puts Cu's and Ag's filled d levels too high, so such a compound's gap is typically 1 to 2 eV too narrow, and can close.", "With spin–orbit coupling a gap in r²SCAN is usually too narrow, so it needn't be nearer the real one than the gap without."], "structure": {"cell": {"a": 6.165, "c": 15.451}, "sites": [["Na", "3a", 0, 0, 0], ["Tl", "3a", 0, 0, 0.2081], ["Tl", "3a", 0, 0, 0.7242], ["Ag", "3a", 0, 0, 0.5152], ["F", "9b", 0.0262, 0.6812, 0.9363], ["F", "9b", 0.0431, 0.2844, 0.1123]], "relaxed_in": "r²SCAN", "starting_structure": "a calculated one from the Alexandria database"}, "values": {"filled_shells": {"Tl 6s": {"electrons_per_atom": 1.2, "centre_eV": -3.52, "lower_mark_eV": -6.3, "upper_mark_eV": -0.5}, "Tl 6p": {"electrons_per_atom": 0.5, "centre_eV": -3.82, "lower_mark_eV": -4.5, "upper_mark_eV": -2.2}, "Ag 4d": {"electrons_per_atom": 9.9, "centre_eV": -0.63, "lower_mark_eV": -2.5, "upper_mark_eV": 0.0}, "F 2p": {"electrons_per_atom": 5.6, "centre_eV": -3.29, "lower_mark_eV": -4.8, "upper_mark_eV": -2.0}}, "shares_within_0.3_eV_of_the_valence_band_top_percent": {"Ag 4d": 78, "F 2p": 20, "Tl 6s": 1, "the rest": 1}, "shares_within_0.3_eV_of_the_conduction_band_bottom_percent": {"Tl 6s": 43, "F 2p": 28, "Tl 6p": 14, "Ag 4d": 1, "the rest": 15}, "shares_of_the_highest_filled_state_percent": {"Ag 4d": 77, "F 2p": 21, "Tl 6s": 2, "the rest": 1}, "shares_of_the_lowest_empty_state_percent": {"Tl 6s": 32, "F 2p": 27, "Tl 6p": 21, "Ag 4d": 1, "the rest": 19}}, "ground_state": {"method": "r²SCAN", "program": "our DFT code", "energy_above_hull_meV_per_atom": 39, "magnetic_order": "none"}, "notes_on_the_results": {"notes": ["The remaining notes are on the crystal's structure and ground state.", "The crystal's relaxation began in space group P1 with 10 atoms in the primitive cell, and ended within 0.03 Å of the higher symmetry of space group R3."]}, "run_times": {"this_property": ["Our DFT code, r²SCAN single point with density of states (10 atoms, 5×5×5 k-mesh, 11×11×11 k-mesh for the density of states): 76 s on 16 vCPUs (Intel Xeon)."]}}